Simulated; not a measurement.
{"formula": "La2Ti3O9", "space_group": "P-1", "property": "vacancy", "of": {"defect": "La vacancy", "charge": 0}, "method": {"name": "r²SCAN supercell, relaxed in a fixed cell", "program": "dft", "known_error": "In 25 pure metals the vacancy's energy was 0.3 eV from the measured one on average and up to 1.1 eV off, and five vacancies other than O's in compounds with a gap were 0.2 to 1.1 eV too low; no alloy or metallic compound was checked, and of magnetic compounds only two oxides, whose O vacancies were 0.3 and 0.9 eV too high."}, "notes": ["Only the neutral defect was calculated, though in a crystal with a gap a charged one may cost less.", "An element's sites are numbered in the order in which the structure lists them.", "The remaining notes are on the crystal's structure and ground state.", "In a wide-gap oxide of Ti, V, Nb, Ta, Mo or W, the gap in r²SCAN is typically 0 to 15% below the measured edge of absorption, by our tests."], "caution": "The crystal's structure or ground state is in some doubt; see the notes after the results.", "values": {"formation_energy_with_its_atom_put_in_its_element_eV": null, "element_as": null, "change_of_net_moment_muB": null}, "structure": {"cell": {"a": 5.839, "b": 7.977, "c": 8.858, "alpha": 108.43, "beta": 107.52, "gamma": 90.92}, "sites": [["La", "2i", 0.1206, 0.1924, 0.2147], ["La", "2i", 0.1937, 0.8171, 0.4193], ["Ti", "2i", 0.2378, 0.5218, 0.0058], ["Ti", "2i", 0.343, 0.4946, 0.6566], ["Ti", "2i", 0.424, 0.078, 0.8505], ["O", "2i", 0.005, 0.6703, 0.0555], ["O", "2i", 0.1191, 0.0055, 0.6908], ["O", "2i", 0.1572, 0.5655, 0.7953], ["O", "2i", 0.1448, 0.3072, 0.4988], ["O", "2i", 0.286, 0.9958, 0.0018], ["O", "2i", 0.3457, 0.5408, 0.2395], ["O", "2i", 0.4222, 0.6771, 0.6017], ["O", "2i", 0.4217, 0.9757, 0.3115], ["O", "2i", 0.4449, 0.3241, 0.9324]], "relaxed_in": "r²SCAN", "starting_structure": "a calculated one from the Materials Project"}, "ground_state": {"method": "r²SCAN", "program": "dft", "energy_above_hull_meV_per_atom": 46, "magnetic_order": "none"}, "notes_on_the_results": {"notes": ["Its energy isn't settled. Of the 68 atoms over 5.2 Å away, it moves 3 by more than the 0.5 Å that is allowed. The largest such move is O's 0.71 Å, so the supercell may be too small for it, or the crystal unstable. In a supercell of 112 atoms that repeats every 10.0 Å, the calculation gave 12.41 eV for the vacancy on La1, against double hcp La (space group P6_3/mmc). The cell's net moment changed by 1.00 μB. A lone vacancy's energy in this crystal may be very different, so nothing here counts as a value. A learned potential (PET-OMat) gave DFT its first guess. 16 further starting structures for DFT had a new bond between two of the vacancy's anions, or one anion moved into the empty site. One of the second kind gave the lowest form.", "The remaining notes are on the crystal's structure and ground state.", "Another structure of this formula, one from the Materials Project in space group C2, lies 16 meV per atom below the crystal."]}, "run_times": {"this_property": ["The learned potential PET-OMat, relaxations of a supercell with a vacancy (111 atoms, 2 defect positions): 8.1 min on 16 vCPUs (AMD EPYC).", "r²SCAN relaxation in a fixed cell, 45 runs (4 k-points): from 61 s (112 atoms, 8 steps) to 4.4 min (111 atoms, spin-polarised, 20 steps) on 16 vCPUs, summing to 95 min.", "r²SCAN single point, 49 runs: from 18 s (28 atoms, 48 k-points) to 2.4 min (111 atoms, 12 k-points, spin-polarised) on 16 vCPUs, summing to 46 min.", "r²SCAN single point (28 atoms, 16 k-points): 14 s on 4 vCPUs (AMD EPYC).", "Together these used 40 vCPU-hours.", "Its runs, timed or not, include those on the perfect crystal, but not any shared ones behind its element's energy."]}}